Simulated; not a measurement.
{"formula": "HgO", "space_group": "P3_221", "property": "effective masses", "method": {"name": "r²SCAN+rVV10 without spin–orbit coupling or phonons, as the bare bands' conductivity masses, averaged over each edge's carriers at 300 K", "program": "The DFT code and BoltzTraP2 26.3.1", "known_error": "In our tests against HSE06 with spin–orbit coupling, r²SCAN's mean masses were 8% off for the electrons of 12 semiconductors and 13% off for the holes of nine, which were mostly too light."}, "notes": ["A carrier's mass is the harmonic mean over directions.", "The distance to the next band is the least at one k-point, among the states within 0.1 eV of the edge.", "Coordinates of k are in the reciprocal axes of the conventional cell.", "The remaining notes are on the crystal's structure and ground state.", "The gap in r²SCAN+rVV10 is typically 20 to 30% too narrow, by our tests."], "structure": {"cell": {"a": 3.567, "c": 8.732}, "sites": [["Hg", "3a", 0.2426, 0, "2/3"], ["O", "3b", 0.537, 0, "1/6"]], "relaxed_in": "r²SCAN+rVV10", "starting_structure": "a calculated one from the Materials Project"}, "values": {"electron_mass_mₑ": 1.2, "electron_masses_by_direction_mₑ": {"in the ab plane": 2.6, "along c": 0.61}, "electron_density_of_states_mass_mₑ": 2.7, "effective_density_of_conduction_states_at_300_K_per_cm3": 1.1e+20, "conduction_bottom_at": "Γ", "distance_to_the_next_conduction_band_eV": 1.64, "hole_mass_mₑ": 1.9, "hole_masses_by_direction_mₑ": {"in the ab plane": 2.1, "along c": 1.5}, "hole_density_of_states_mass_mₑ": 6.0, "effective_density_of_valence_states_at_300_K_per_cm3": 3.6e+20, "valence_top_at": "near k = (0.2, 0, 0.4)", "distance_to_the_next_valence_band_eV": 0.22}, "ground_state": {"method": "r²SCAN+rVV10", "program": "dft", "energy_above_hull_meV_per_atom": 0, "magnetic_order": "none"}, "run_times": {"this_property": ["r²SCAN+rVV10 single point with band energies, 4 runs (6 atoms, 144 k-points): from 5 s (bands at 2 k-points) to 23 s (bands at 254 k-points) on 4 vCPUs (AMD EPYC), summing to 47 s.", "r²SCAN+rVV10 single point with band energies, 3 runs (6 atoms, 144 k-points): from 7 s to 12 s (both of those: bands at 320 k-points) on 16 vCPUs, summing to 30 s.", "BoltzTraP2, band interpolation and Boltzmann transport (6 atoms, 4 bands, 593 irreducible k-points): 36 s on 4 vCPUs (AMD EPYC).", "Together these used 14 vCPU-minutes."]}}